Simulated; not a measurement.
{"formula": "NaLa2PaSe6", "space_group": "R3", "property": "effective masses", "method": {"name": "r²SCAN+rVV10 without spin–orbit coupling or phonons, as the bare bands' conductivity masses, averaged over each edge's carriers at 300 K", "program": "The DFT code and BoltzTraP2 26.3.1"}, "notes": ["A carrier's mass is the harmonic mean over directions.", "The distance to the next band is the least at one k-point, among the states within 0.1 eV of the edge.", "A density-of-states mass gives the effective density of states at 300 K, and can lie under the conductivity mass where a band isn't parabolic.", "Values are capped at 50 mₑ. A heavier mass is only rough, and the interpolation's noise can make it far too light.", "In reality an actinide's 5f bands are much changed by spin–orbit coupling and by correlation, which are left out, so the figures for any edge that is made of them are only a rough guide.", "Coordinates of k are in the reciprocal axes of the conventional cell.", "The remaining notes are on the crystal's structure and ground state.", "Few compounds of Pa have been made, so a missing competing phase is likelier than usual.", "The gap in r²SCAN+rVV10 is typically 20 to 30% too narrow, by our tests.", "With spin–orbit coupling a gap in r²SCAN+rVV10 is usually too narrow, so it needn't be nearer the real one than the gap without."], "caution": "Some of these results are doubtful; see the notes after them.", "structure": {"cell": {"a": 7.436, "c": 19.291}, "sites": [["Na", "3a", 0, 0, 0], ["La", "3a", 0, 0, 0.2068], ["La", "3a", 0, 0, 0.7178], ["Pa", "3a", 0, 0, 0.5125], ["Se", "9b", 0.0035, 0.3802, 0.7703], ["Se", "9b", 0.042, 0.6604, 0.2703]], "relaxed_in": "r²SCAN+rVV10", "starting_structure": "a calculated one from the Alexandria database"}, "values": {"electron_mass_mₑ": "over 50", "electron_masses_by_direction_mₑ": {"in the ab plane": 45, "along c": "over 50"}, "electron_density_of_states_mass_mₑ": 21, "effective_density_of_conduction_states_at_300_K_per_cm3": 2.3e+21, "conduction_bottom_at": "zone-boundary point k = (0.5, 0, 0.5)", "distance_to_the_next_conduction_band_eV": 0.18, "hole_mass_mₑ": 5.9, "hole_masses_by_direction_mₑ": {"in the ab plane": 6.1, "along c": 5.7}, "hole_density_of_states_mass_mₑ": 13, "effective_density_of_valence_states_at_300_K_per_cm3": 1.2e+21, "valence_top_at": "zone-boundary point k = (0, 0.5, 1)", "distance_to_the_next_valence_band_eV": 0.01}, "ground_state": {"method": "r²SCAN+rVV10", "program": "dft", "energy_above_hull_meV_per_atom": 84, "magnetic_order": "none"}, "notes_on_the_results": {"notes": ["Electrons, whose edge lies at the zone-boundary point k = (0.5, 0, 0.5): 44.9 mₑ in the ab plane and 65 along c, with a harmonic mean of 50. Their density-of-states mass, with all bands and valleys, is 20.5 mₑ. At the edge's own wavevector, the next band lies 0.27 eV higher. Among the states within 0.1 eV of the edge, that vertical distance falls to about 0.18 eV."], "on_the_method": {"known_error": "We have no test on bands as narrow as its electrons' and holes', whose masses depend strongly on the functional, and whose real carriers often hop as small polarons."}}, "run_times": {"this_property": ["r²SCAN+rVV10 single point with band energies, 2 runs (10 atoms, 3×3×3 k-mesh): 22 s (bands at 1 k-point) and 50 s (bands at 40 k-points) on 4 vCPUs (Intel Xeon).", "r²SCAN+rVV10 single point with band energies, 4 runs (10 atoms, 3×3×3 k-mesh): from 29 s (bands at 291 k-points) to 45 s (bands at 320 k-points) on 16 vCPUs (Intel Xeon), summing to 2.4 min.", "BoltzTraP2, band interpolation and Boltzmann transport (10 atoms, 12 bands, 498 irreducible k-points): 8 s on 4 vCPUs (AMD EPYC).", "Together these used 43 vCPU-minutes."]}}